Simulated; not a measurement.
{"formula": "PuBrF2", "space_group": "Cmcm", "property": "magnetic ground state among collinear orders", "method": {"name": "r²SCAN+U (U = 1 eV on Pu)", "program": "dft", "known_error": "Our tests don't give its error for the magnetic order of a compound of Np or Pu, and it can choose the wrong order, or give one to a crystal that really has none."}, "notes": ["The moments are spins alone, and a site's is that within a sphere whose radius is about 0.4 of its atom's shortest bond.", "The values with spin–orbit coupling rest on a further run, with no atom moved and the spins started along c. All the others leave it out. A small change in an actinide's spin doesn't show that the coupling matters little.", "The moments on plutonium are the spins alone, without the orbital moment, which opposes the spin and is usually as large or larger. The real moments on plutonium, and their order, may be quite different, or they may vanish. With five 5f electrons plutonium's real moment is about 1 μB at most, and with six it is zero, so a larger spin here doesn't mean a larger real moment."], "caution": "Some of these results are doubtful; see the notes after them.", "structure": {"cell": {"a": 3.998, "b": 10.797, "c": 7.07}, "sites": [["Pu", "4c", 0, 0.2279, 0.25], ["Br", "4c", 0, 0.9488, 0.25], ["F", "8f", 0, 0.314, 0.5645]], "relaxed_in": "r²SCAN+U (U = 1 eV on Pu)", "starting_structure": "a calculated one from the Alexandria database"}, "values": {"magnetic_order": "ferromagnetic", "kind_of_order_is_decided_in_this_method": false, "net_moment_μB_per_formula_unit": 5.0, "magnetisation_T": 0.76, "site_moments_μB": {"Pu": 4.51}, "with_spin_orbit": {"sizes_of_spin_moments_μB": {"Pu": 4.36}, "net_spin_moment_μB_per_formula_unit": 4.87}, "without_it_on_the_same_k_points": {"sizes_of_spin_moments_μB": {"Pu": 4.51}, "net_spin_moment_μB_per_formula_unit": 5.0}, "list_of_orders": [{"order": "parallel spins", "energy_meV_per_magnetic_atom": 0}, {"order": "spins opposed in none of the Pu–Pu pairs at 4.00 Å, half at 4.09 Å, none at 5.76 Å and half at 6.06 Å", "energy_meV_per_magnetic_atom": 0.4}, {"order": "spins opposed in none of the Pu–Pu pairs at 4.00 Å, all at 4.09 Å, none at 5.76 Å and all at 6.06 Å", "energy_meV_per_magnetic_atom": 0.8}, {"order": "spins opposed in none of the Pu–Pu pairs at 4.00 Å, half at 4.09 Å, half at 5.76 Å and half at 6.06 Å", "energy_meV_per_magnetic_atom": 1.3}, {"order": "spins opposed in none of the Pu–Pu pairs at 4.00 Å, none at 4.09 Å, all at 5.76 Å and all at 6.06 Å", "energy_meV_per_magnetic_atom": 1.8}]}, "ground_state": {"method": "r²SCAN+U", "program": "dft", "energy_above_hull_meV_per_atom": 24}, "notes_on_the_results": {"notes": ["By their coarse meshes of k-points, the list's energies can be several meV off.", "The magnetic order is undecided, since the lowest states are too close to rank with confidence. One of them has opposed spins and no net moment, and the values are for another. The pairs that Br bridges at over 140° are Pu–Br–Pu at 5.76 Å (140°).", "This is the lowest state found from 11 collinear starts. The list's distances and energies, per Pu, are from rougher runs with fewer k-points, on the structure relaxed from parallel spins. With the full k-points, and relaxed only where that promised a gain, the best other state lies 0.4 meV per Pu higher. The gap depends on the order: in r²SCAN+U and on the same k-points, another state, with opposed spins and no net moment, has a gap that is 0.05 eV wider. In the rougher runs, an opposed order at +2.3 meV per Pu has a gap in r²SCAN+U that is 0.25 eV wider than parallel spins'. The list leaves out further states, from +1.7 up.", "The electrons with a U may settle in several states, and this is the lowest that a search found in this cell."]}}